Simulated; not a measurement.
{"fragment": "CHC(O)CCHO", "formula": "C4H2O2", "face": "Ir(100)", "about": "Part of a network of reactions for the thermal atomic layer deposition of Ir on itself. The slab was cut from the crystal at rev-vdW-DF2's lattice (a = 3.859 Å), and is 7.7 Å thick, with its lowest 60% of atoms held. In rev-vdW-DF2 its surface energy is 22% above that of the lowest face that was tried, (111). In rev-vdW-DF2's tests of this slab with Cl, CO and an adatom, a finer k-mesh than the energies' moved an energy of adsorption by up to 0.009 eV (0.5%), a wider cell (where the site was the same) by 0.02 eV (0.9%), and more held layers by 0.06 eV (3.3%), where the percentages are of those energies' mean size. This face is as it was cut. A real clean Ir(100) takes on a denser, nearly hexagonal top layer, which many adsorbates undo, and which wasn't calculated.", "method": "Plane-wave PAW DFT. rev-vdW-DF2 made the structures and vibrations, from starts that learned potentials proposed, and r²SCAN+rVV10, optB88-vdW and RPBE are single points on those structures. optB88-vdW is close kin to rev-vdW-DF2, so their agreement shows little, and RPBE has no dispersion, so it binds large fragments too weakly. A star marks what is adsorbed. Each fragment is alone in its cell on a clean face, where a film that grows is crowded and rough. Energies are electronic, with no zero-point energy unless they say so. The slab is Ir80, with its lowest 48 atoms held, in a cell of 1.19 nm² by 25 Å, with a dipole correction. Its k-mesh is 2×2 shifted for structures and 3×3 shifted for energies, which are extrapolated from a Gaussian smearing of 0.2 eV. Each energy had a search for lower electronic states. rev-vdW-DF2's also tested for a magnet, and the other methods have spin only where it found one. Free molecules and solids were relaxed in rev-vdW-DF2 too, in cells and meshes of their own, and each method has one cutoff for them and the slab. Atoms count as bonded within 1.22 times the sum of their covalent radii plus 0.1 Å, and hollows of different stacking aren't told apart. Wavenumbers are with the slab held still, so by the reduced mass the stretch of a bond to one of its atoms is too low, by up to about half where that atom is much the lighter.", "search": "The learned potential PET-MAD relaxed 112 starts, which were made by docking it at random sites. It then tried 96 changes to the lowest. Another learned potential relaxed 144 more starts. DFT relaxed 2 of the proposed structures.", "known_errors": ["Against 9 binding energies of H, O and small molecules on Ru, Rh and Ir, derived from measurements, the mean absolute error was 0.33 eV (29% of the mean size) in rev-vdW-DF2, 0.49 (43%) in r²SCAN+rVV10, 0.33 (29%) in optB88-vdW and 0.29 (25%) in RPBE. In rev-vdW-DF2, all of them were too strong. RPBE's error is mostly that of NH₃ and two alkanes, which it binds too weakly or not at all. In rev-vdW-DF2, 7 differences between them of over 0.2 eV (0.61 on average) were 25% off, and 100% had the right sign. So rev-vdW-DF2 missed our pass mark (0.2 eV and 25%, with differences under 50% off and 85% right in sign). Trends between faces are barely tested. No measured case had a halogen, a precursor or a large ligand, or was on Mo or a compound.", "A random 75 early fragments were searched again, about three times as hard and from another seed. In rev-vdW-DF2 that found a state over 0.1 eV lower (3% of a mean formation energy) in 6 of them, by at most 0.8 eV. The larger ones among them had had about 50 to 65 starts on PET-MAD, where later ones have 112."], "first_starts_that_became_something_else_on_PET-MAD": {"CHC(O)CCO* + H*": 10, "cyclo[C(CHO)C(O)CH]*": 5, "CC(O)CCHO* + H*": 2, "OCHC(CH)CO*": 1, "others": 2}, "formation_energy_eV": {"reaction": "4 CH4(g) + 2 H2O(g) → CHC(O)CCHO* + 9 H2(g)", "rev-vdW-DF2": 3.97, "r²SCAN+rVV10": 4.34, "optB88-vdW": 3.96, "RPBE": 5.89, "range": "1.93 eV, 43% of their mean size (0.38 eV without RPBE)", "signs": "agree"}, "in_rev-vdW-DF2": {"bonded": "C to 2 Ir (×2); C to 1 Ir; O to 2 Ir", "bonds_to_the_slab_Å": {"C1–Ir(s)": [2.08, 2.1], "C5–Ir(s)": [2.02, 2.13], "C6–Ir(s)": [2.4], "O8–Ir(s)": [2.12, 2.18]}, "own_bonds_Å": {"C1–H2": 1.1, "C1–C3": 1.5, "C3–O4": 1.22, "C3–C5": 1.51, "C5–C6": 1.42, "C6–H7": 1.1, "C6–O8": 1.36}, "bader_charge_e": -0.89, "bader_charges_e": {"C1": -0.28, "H2": 0.07, "C3": 0.99, "O4": -1.05, "C5": -0.25, "C6": 0.5, "H7": 0.12, "O8": -0.98}, "work_function_eV": {"clean": 5.81, "with_it": 5.97}, "d_band_centre_of_the_bonded_atoms_when_clean_eV": -2.02, "largest_move_of_a_slab_atom_Å": 0.13, "wavenumbers_cm-1": "66 152 224 286 309 336 343 392 456 506 620 676 690 822 828 897 1042 1087 1146 1219 1332 1634 2998 3044", "poses_and_their_eV_above_it_on_the_structures_mesh": [["C to 2 Ir (×2); C to 1 Ir; O to 2 Ir", 0.0], ["C to 2 Ir (×2); O to 1 Ir", 0.18]], "structure_Å": "C1 0.00 0.00 1.65; H2 -0.02 -0.85 2.35; C3 -0.07 1.30 2.39; O4 -0.23 1.36 3.59; C5 0.09 2.55 1.55; C6 -0.55 3.76 1.96; H7 -1.25 3.78 2.80; O8 -0.09 5.00 1.61; Ir(s) -1.37 -0.16 0.07; Ir(s) 1.34 -0.17 0.07; Ir(s) -1.45 2.59 0.08; Ir(s) 1.42 2.56 0.03; Ir(s) -1.49 5.34 0.05; Ir(s) 1.41 5.30 0.06"}, "run_times": ["a search for a fragment's poses with the learned potential PET-MAD (88 atoms): 634 s on 16 vCPUs (AMD EPYC).", "relaxations with a learned potential, and not DFT (88 atoms): 28 s on one shared H100.", "rev-vdW-DF2 relaxation of a slab, 3 runs (80 to 88 atoms): 58 to 137 s each on 16 vCPUs (AMD EPYC, Intel Xeon).", "rev-vdW-DF2 single point on a slab, with a search for lower electronic states, 3 runs (80 to 88 atoms): 29 to 728 s each on 16 vCPUs (AMD EPYC).", "r²SCAN+rVV10 single point on a slab, with a search for lower electronic states, 2 runs (80 to 88 atoms): 193 to 352 s each on 16 vCPUs (AMD EPYC, Intel Xeon).", "optB88-vdW single point on a slab, with a search for lower electronic states, 2 runs (80 to 88 atoms): 49 to 157 s each on 16 vCPUs (AMD EPYC, Intel Xeon).", "RPBE single point on a slab, with a search for lower electronic states, 2 runs (80 to 88 atoms): 52 to 56 s each on 16 vCPUs (AMD EPYC).", "rev-vdW-DF2 force constants of an adsorbate by finite differences in the DFT code, 2 runs (88 atoms): 526 to 527 s each on 16 vCPUs (AMD EPYC)."]}